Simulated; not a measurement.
{"material": "amorphous B₂Si₂O₇ on SiGe", "family": "amorphous insulators on silicon, germanium and other cubic channels", "design": {"channel": "SiGe", "host": "B", "guest": "Si", "share": 0.5, "nitrogen": 0}, "what": "one cell of amorphous B₂Si₂O₇", "formula": "B22O77Si22", "method": "Quenched from the melt with the learned potential PET-MAD, which also gave the vibrations, and relaxed with its cell in r²SCAN (our DFT code). The gap with vibrations is from one snapshot, so its difference from the gap at rest is noisy. A gap is at Γ. It passes over one filled level for every 20 anions, and up to as many empty ones that are spread over fewer than ten atoms. The optical permittivity is from r²SCAN in VASP.", "check_against_measurements": {"summary": "This method failed its check, against internal photoemission from one group on 12 channels and photoemission from seven groups on silicon. Between channels, a change in the insulator's conduction edge over the channel's valence edge was 0.68 eV off (root mean square), where 0.5 was allowed and predicting no change gives 0.70. A change of insulator was 0.69 eV off for electrons, against 0.64, and 0.87 for holes, against 0.92. Without silica, both were about twice as far off as predicting no change. Against internal photoemission, the conduction edges of insulators other than silica lay 0.5 eV too low on silicon, on average, and 0.5 eV too high on germanium. Barriers for holes were 0.7 eV too high on average, and Al₂O₃'s and HfO₂'s on silicon 0.9 to 2.3 eV too high. Nine of the alloy channels weren't compared, SiGe among them. The channel's gap, which the barrier for electrons subtracts, is unchecked, as are the density, the permittivity and the bonds.", "properties": {}}, "caveats": ["By our own rule, a cell is partly crystallised if its cations' strongest Bragg peak is over half a perfect crystal's. Glassy ones have 0.15 to 0.4 of it, and some lie between.", "The hybrid's gaps of these glasses can miss those of real films by about 2 eV either way. Silica's is 9.9 eV against a measured 8.9 (Afanas'ev and Stesmans, 2000)."], "quench_ps": 13.8, "partly_crystallised": false, "density_g_cm3": 1.787, "optical_permittivity_zz": 1.951, "gap_ev": {"r2scan": 6.637, "hse06": 7.679, "dielectric_dependent_pbe0": 11.083, "dielectric_dependent_pbe0_with_vibrations": 10.756}, "cations": {"B": {"anions_around": 2.955, "median_bond_angstrom": 1.367}, "Si": {"anions_around": 4.0, "median_bond_angstrom": 1.62}}, "largest_force_left_ev_angstrom": 0.019, "structure_from_learned_potential": {"lattice_angstrom": [[12.4, 0.0, 0.0], [0.0, 12.4, 0.0], [0.0, 0.0, 12.4]], "sites_fractional": [["O", 0.7022, 0.4756, 0.5174], ["O", 0.3972, 0.4251, 0.6058], ["O", 0.7878, 0.2335, 0.2374], ["O", 0.268, 0.8232, 0.7338], ["O", 0.9523, 0.1404, 0.3286], ["O", 0.7038, 0.3016, 0.0587], ["O", 0.8996, 0.631, 0.1678], ["Si", 0.1678, 0.7924, 0.6558], ["O", 0.4044, 0.9099, 0.8358], ["O", 0.2683, 0.1629, 0.8572], ["O", 0.6183, 0.3653, 0.2383], ["O", 0.4458, 0.2835, 0.3167], ["O", 0.5402, 0.4088, 0.4334], ["O", 0.2492, 0.0634, 0.2186], ["B", 0.98, 0.562, 0.8758], ["O", 0.0943, 0.4834, 0.6566], ["Si", 0.8883, 0.0665, 0.4168], ["B", 0.2322, 0.0989, 0.5056], ["O", 0.0077, 0.6718, 0.8821], ["Si", 0.8699, 0.3813, 0.844], ["O", 0.2205, 0.4151, 0.1678], ["Si", 0.2797, 0.6142, 0.3886], ["Si", 0.3248, 0.4969, 0.1777], ["B", 0.8582, 0.9463, 0.2411], ["Si", 0.9959, 0.326, 0.0594], ["O", 0.9669, 0.5118, 0.3284], ["B", 0.2102, 0.3646, 0.0694], ["O", 0.9706, 0.7202, 0.3461], ["O", 0.9632, 0.2178, 0.1252], ["B", 0.7662, 0.2355, 0.4963], ["B", 0.321, 0.4252, 0.9115], ["B", 0.1044, 0.6264, 0.9193], ["O", 0.2303, 0.0684, 0.0129], ["O", 0.1223, 0.3107, 0.0331], ["Si", 0.9143, 0.5065, 0.2078], ["O", 0.1959, 0.6697, 0.9568], ["B", 0.9352, 0.0366, 0.6264], ["O", 0.0615, 0.7643, 0.1575], ["O", 0.9631, 0.0357, 0.5182], ["O", 0.8248, 0.2782, 0.5784], ["Si", 0.9353, 0.2545, 0.6431], ["O", 0.026, 0.5992, 0.5202], ["B", 0.9569, 0.8517, 0.6741], ["O", 0.7999, 0.4452, 0.2016], ["O", 0.5304, 0.8098, 0.5373], ["B", 0.4843, 0.3125, 0.416], ["O", 0.5696, 0.332, 0.6857], ["O", 0.9163, 0.3329, 0.956], ["O", 0.226, 0.8651, 0.1111], ["Si", 0.6326, 0.2953, 0.7947], ["B", 0.4678, 0.8986, 0.5576], ["O", 0.3257, 0.7363, 0.3897], ["B", 0.0867, 0.5838, 0.6115], ["B", 0.1166, 0.8548, 0.1354], ["O", 0.2497, 0.1103, 0.4017], ["O", 0.4852, 0.9614, 0.6467], ["O", 0.2126, 0.0894, 0.6015], ["O", 0.338, 0.5454, 0.2964], ["Si", 0.2022, 0.9972, 0.1158], ["O", 0.3851, 0.921, 0.4888], ["O", 0.0774, 0.5158, 0.9128], ["B", 0.2782, 0.6003, 0.9874], ["Si", 0.4553, 0.3082, 0.6236], ["O", 0.3219, 0.5356, 0.9094], ["O", 0.9147, 0.7515, 0.6563], ["O", 0.614, 0.12, 0.9682], ["O", 0.9377, 0.1301, 0.6827], ["Si", 0.5148, 0.9131, 0.7663], ["B", 0.815, 0.7202, 0.6236], ["O", 0.0749, 0.9602, 0.1376], ["O", 0.6, 0.987, 0.8308], ["O", 0.5062, 0.2426, 0.1075], ["O", 0.2328, 0.925, 0.3492], ["O", 0.4363, 0.4337, 0.1584], ["Si", 0.595, 0.2433, 0.0112], ["O", 0.0355, 0.2931, 0.5681], ["O", 0.7831, 0.1328, 0.4586], ["B", 0.6437, 0.3966, 0.4699], ["O", 0.1989, 0.8218, 0.5327], ["Si", 0.7309, 0.3369, 0.1829], ["O", 0.8887, 0.5125, 0.8463], ["O", 0.8534, 0.0357, 0.1757], ["Si", 0.6067, 0.7524, 0.6273], ["O", 0.6535, 0.1651, 0.7853], ["O", 0.2265, 0.3856, 0.5276], ["O", 0.0645, 0.8619, 0.691], ["Si", 0.4978, 0.3304, 0.2054], ["O", 0.8669, 0.8442, 0.1995], ["Si", 0.9465, 0.7428, 0.2183], ["O", 0.1417, 0.6645, 0.6625], ["O", 0.7315, 0.7917, 0.617], ["B", 0.2428, 0.0675, 0.9034], ["O", 0.2976, 0.3693, 0.003], ["Si", 0.2869, 0.8489, 0.4413], ["O", 0.1795, 0.2972, 0.7187], ["O", 0.3074, 0.5582, 0.5037], ["O", 0.7997, 0.6137, 0.5971], ["O", 0.9895, 0.4369, 0.128], ["O", 0.1536, 0.6145, 0.3582], ["O", 0.3848, 0.2224, 0.6912], ["O", 0.8533, 0.9576, 0.3518], ["O", 0.7442, 0.3605, 0.8149], ["B", 0.7005, 0.5699, 0.5728], ["B", 0.2444, 0.0311, 0.3228], ["Si", 0.8907, 0.1567, 0.213], ["B", 0.6225, 0.0902, 0.8612], ["O", 0.3427, 0.3687, 0.8219], ["B", 0.3116, 0.4563, 0.5452], ["O", 0.5604, 0.3115, 0.9039], ["O", 0.8981, 0.9445, 0.6735], ["Si", 0.1331, 0.3644, 0.6176], ["O", 0.3078, 0.595, 0.0925], ["O", 0.2263, 0.9746, 0.8457], ["O", 0.9398, 0.3287, 0.7489], ["Si", 0.2904, 0.2582, 0.7736], ["B", 0.2982, 0.9029, 0.8043], ["O", 0.6857, 0.2951, 0.4522], ["O", 0.4628, 0.2512, 0.5047], ["Si", 0.028, 0.6104, 0.3913], ["O", 0.5626, 0.7921, 0.7445], ["O", 0.6077, 0.6228, 0.604]]}, "structure_after_r2scan": {"lattice_angstrom": [[13.126, -0.132, -0.774], [-0.132, 12.029, 0.131], [-0.774, 0.131, 12.336]], "sites_fractional": [["O", 0.705, 0.4717, 0.5181], ["O", 0.3948, 0.4244, 0.5966], ["O", 0.7826, 0.2509, 0.2588], ["O", 0.2838, 0.8269, 0.7238], ["O", 0.9399, 0.1491, 0.3557], ["O", 0.6957, 0.2962, 0.0657], ["O", 0.8937, 0.6429, 0.1607], ["Si", 0.1803, 0.7979, 0.6446], ["O", 0.432, 0.8757, 0.8412], ["O", 0.3118, 0.1294, 0.8492], ["O", 0.6156, 0.3791, 0.2296], ["O", 0.4616, 0.2727, 0.3032], ["O", 0.5423, 0.4038, 0.4329], ["O", 0.2418, 0.0797, 0.2065], ["B", 0.9745, 0.5706, 0.8772], ["O", 0.1227, 0.4788, 0.6703], ["Si", 0.8828, 0.0665, 0.4372], ["B", 0.2314, 0.114, 0.4913], ["O", 0.0105, 0.6804, 0.864], ["Si", 0.8632, 0.3876, 0.841], ["O", 0.2194, 0.4109, 0.1508], ["Si", 0.2635, 0.6066, 0.3775], ["Si", 0.3174, 0.4957, 0.1744], ["B", 0.8502, 0.9511, 0.257], ["Si", 0.9759, 0.3261, 0.0688], ["O", 0.9561, 0.5086, 0.3254], ["B", 0.1835, 0.3537, 0.059], ["O", 0.9844, 0.7224, 0.3451], ["O", 0.9394, 0.2291, 0.1485], ["B", 0.7653, 0.2303, 0.4976], ["B", 0.3047, 0.4055, 0.9177], ["B", 0.1024, 0.6305, 0.9076], ["O", 0.2216, 0.0739, 0.9952], ["O", 0.0915, 0.2994, 0.0505], ["Si", 0.9031, 0.5136, 0.1995], ["O", 0.1978, 0.6694, 0.9327], ["B", 0.9426, 0.0427, 0.6566], ["O", 0.0421, 0.786, 0.1549], ["O", 0.9559, 0.0398, 0.5472], ["O", 0.8387, 0.2839, 0.5646], ["Si", 0.938, 0.2661, 0.6521], ["O", 0.0476, 0.5827, 0.515], ["B", 0.9792, 0.8543, 0.6742], ["O", 0.7896, 0.4594, 0.1874], ["O", 0.5475, 0.8117, 0.5413], ["B", 0.4853, 0.3065, 0.4087], ["O", 0.569, 0.3302, 0.6735], ["O", 0.8996, 0.3256, 0.9556], ["O", 0.2006, 0.8745, 0.1101], ["Si", 0.6346, 0.298, 0.7892], ["B", 0.4751, 0.8872, 0.5602], ["O", 0.301, 0.7348, 0.3764], ["B", 0.1088, 0.5771, 0.613], ["B", 0.0974, 0.8743, 0.1266], ["O", 0.2453, 0.131, 0.3888], ["O", 0.4855, 0.9461, 0.6546], ["O", 0.2158, 0.0962, 0.5853], ["O", 0.3248, 0.5375, 0.2972], ["Si", 0.1889, 0.0116, 0.1013], ["O", 0.3911, 0.904, 0.4862], ["O", 0.0662, 0.5204, 0.9227], ["B", 0.2705, 0.5957, 0.9811], ["Si", 0.453, 0.3066, 0.615], ["O", 0.3089, 0.519, 0.9183], ["O", 0.9262, 0.7616, 0.6358], ["O", 0.5942, 0.1213, 0.9668], ["O", 0.9372, 0.1416, 0.7061], ["Si", 0.5294, 0.8947, 0.7742], ["B", 0.8256, 0.7297, 0.617], ["O", 0.066, 0.9855, 0.114], ["O", 0.6086, 0.9792, 0.8405], ["O", 0.502, 0.2589, 0.0879], ["O", 0.2347, 0.9392, 0.3433], ["O", 0.4229, 0.4359, 0.1581], ["Si", 0.5878, 0.2499, 0.0038], ["O", 0.0379, 0.2925, 0.5908], ["O", 0.7778, 0.124, 0.4642], ["B", 0.6424, 0.3893, 0.4748], ["O", 0.2032, 0.8268, 0.5214], ["Si", 0.7218, 0.3472, 0.1863], ["O", 0.8818, 0.5231, 0.8524], ["O", 0.8347, 0.0472, 0.1954], ["Si", 0.6277, 0.7518, 0.6349], ["O", 0.6526, 0.1638, 0.7941], ["O", 0.2204, 0.3739, 0.5364], ["O", 0.0827, 0.8636, 0.6739], ["Si", 0.499, 0.3355, 0.1955], ["O", 0.8631, 0.8531, 0.2076], ["Si", 0.944, 0.7542, 0.2182], ["O", 0.158, 0.6667, 0.6601], ["O", 0.7459, 0.7967, 0.6337], ["B", 0.2681, 0.0474, 0.9057], ["O", 0.2418, 0.3434, 0.976], ["Si", 0.2836, 0.8501, 0.4345], ["O", 0.2019, 0.2813, 0.7298], ["O", 0.2892, 0.5543, 0.4991], ["O", 0.806, 0.6238, 0.5785], ["O", 0.9711, 0.4467, 0.1235], ["O", 0.1424, 0.595, 0.3392], ["O", 0.3942, 0.2248, 0.6925], ["O", 0.855, 0.9531, 0.3689], ["O", 0.7434, 0.3646, 0.8003], ["B", 0.7111, 0.5715, 0.5678], ["B", 0.2418, 0.0477, 0.3123], ["Si", 0.8751, 0.1704, 0.236], ["B", 0.6185, 0.0881, 0.8673], ["O", 0.3608, 0.3502, 0.8516], ["B", 0.3016, 0.45, 0.5435], ["O", 0.5715, 0.3236, 0.8911], ["O", 0.933, 0.9451, 0.7113], ["Si", 0.145, 0.3546, 0.6311], ["O", 0.2995, 0.601, 0.0901], ["O", 0.2703, 0.9398, 0.8759], ["O", 0.933, 0.3504, 0.7503], ["Si", 0.3151, 0.2437, 0.7809], ["B", 0.3282, 0.8822, 0.8122], ["O", 0.6757, 0.2824, 0.4638], ["O", 0.4497, 0.2504, 0.4947], ["Si", 0.0328, 0.6023, 0.3856], ["O", 0.5881, 0.7807, 0.7508], ["O", 0.6296, 0.6196, 0.6079]]}, "run_times": ["r²SCAN and HSE06 on the channel's crystal in our DFT code (8 atoms): 40 s on 16 vCPUs (AMD EPYC).", "melt, quench and vibrations of the glass with PET-MAD, 6 runs (121 atoms): 1,122 to 1,188 s each on 4 vCPUs (Intel Xeon).", "r²SCAN relaxation of the glass in our DFT code, 6 runs (121 atoms): 136 to 361 s each on 16 vCPUs (AMD EPYC, Intel Xeon).", "levels of the glass in our DFT code, once with HSE06 and twice with dielectric-dependent PBE0, 6 runs (121 atoms): 180 to 384 s each on 16 vCPUs (AMD EPYC, Intel Xeon).", "melt and quench of the insulator on the channel with PET-MAD, 10 runs (247 atoms): 1,205 to 1,570 s each on 16 vCPUs (AMD EPYC, Intel Xeon).", "r²SCAN relaxation of the stack in our DFT code, 10 runs (247 atoms): 220 to 600 s each on 16 vCPUs (AMD EPYC, Intel Xeon)."]}